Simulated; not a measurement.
{"formula": "RbCuFe2Br8", "space_group": "C2/m", "property": "band gap", "method": {"name": "HSE06, without phonons or spin–orbit coupling", "program": "dft", "known_error": "In our tests on 44 magnetic insulators of 3d metals, HSE06 missed the measured gap, mostly an edge of absorption, by 0.7 eV on average, and was usually too wide."}, "notes": ["Whether the gap is direct is judged in the zone of the magnetic cell, which is twice as large as the crystal's primitive cell and folds its bands.", "The remaining notes are on the crystal's structure and ground state.", "r²SCAN binds monovalent Cu in halides too weakly against divalent Cu and the metal, by 0.3 to 0.5 eV for each Cu atom in our tests against measurement. So it makes the real CuCl, CuBr and CuI unstable, and halides with less Cu too stable.", "r²SCAN+U+rVV10 can choose the wrong magnetic order, or give one to a crystal that really has none."], "structure": {"cell": {"a": 10.574, "b": 7.488, "c": 9.572, "beta": 99.79}, "sites": [["Rb", "2a", 0, 0, 0], ["Cu", "2c", 0, 0, 0.5], ["Fe", "4i", 0.3929, 0, 0.7112], ["Br", "4i", 0.2385, 0, 0.5019], ["Br", "4i", 0.3177, 0, 0.9288], ["Br", "8j", 0.0294, 0.2486, 0.7042]], "relaxed_in": "r²SCAN+U+rVV10 (U = 2.5 eV on Fe)", "starting_structure": "a calculated one from the Alexandria database"}, "values": {"band_gap_eV": 1.81, "gap_type": "indirect", "least_direct_gap_eV": 1.84, "sizes_of_the_largest_moments_within_atomic_spheres_μB": {"Fe": 3.91, "Br": 0.12}}, "ground_state": {"method": "r²SCAN+U+rVV10", "program": "dft", "energy_above_hull_meV_per_atom": 76, "band_gap_eV": 0.76, "magnetic_order": "antiferromagnetic"}, "run_times": {"this_property": ["HSE06 single point with band energies (24 atoms, 12 k-points, bands at 7 k-points, spin-polarised): 56 s on 32 vCPUs (Intel Xeon)."]}}